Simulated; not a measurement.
{"formula": "Na6SnCl8", "space_group": "Fm-3m", "property": "Mössbauer parameters", "of": {"nucleus": "119Sn"}, "method": {"name": "r²SCAN+rVV10", "program": "dft", "known_error": "In our tests its isomer shifts missed 27 measured ones by 0.12 mm/s on average, and its splittings were typically a quarter off, and too large for tin(II)."}, "notes": ["The parameters are for atoms at rest. Velocities are for the γ ray of 23.87 keV.", "The isomer shift is against CaSnO₃ or SnO₂, from the density at the nucleus by a straight line that is fitted to the measured shifts of 27 sites. How well it ranks similar crystals hasn't been tested.", "The values leave out spin–orbit coupling.", "The remaining notes are on the crystal's structure and ground state.", "The gap of a halide in r²SCAN+rVV10 is typically 25 to 35% too narrow, by our tests."], "structure": {"cell": {"a": 11.228}, "sites": [["Na", "24d", 0, 0.25, 0.25], ["Sn", "4a", 0, 0, 0], ["Cl", "8c", 0.25, 0.25, 0.25], ["Cl", "24e", 0.2509, 0, 0]], "relaxed_in": "r²SCAN+rVV10", "starting_structure": "a calculated one from the Alexandria database"}, "values": {"sites": {"Sn": {"isomer_shift_mm_per_s": 4.4, "quadrupole_splitting_mm_per_s": 0}}}, "ground_state": {"method": "r²SCAN+rVV10", "program": "dft", "energy_above_hull_meV_per_atom": 28, "magnetic_order": "none"}, "notes_on_the_results": {"notes": ["By Löwdin's projections, Sn's valence shell holds 1.93 s and 1.41 p electrons. These counts move charge from anions to cations, so they compare only between sites with like neighbours, and to about 0.03 electron. In a few test crystals an s electron was worth about +3.6 mm/s of shift, and a p electron −0.4."]}, "run_times": {"this_property": ["r²SCAN+rVV10 single point with electric field gradients (15 atoms, 5×5×5 k-mesh): 18 s on 4 vCPUs (AMD EPYC).", "r²SCAN+rVV10 single point (15 atoms, 5×5×5 k-mesh): 47 s on 4 vCPUs (Intel Xeon).", "Together these used 4.3 vCPU-minutes."]}}